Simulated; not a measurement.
{"material": "amorphous SiO₂/largely crystalline HfO₂ with an oxide layer of 50% Dy and 50% Po", "family": "dipole layers between amorphous silica and largely crystalline hafnia", "design": {"dopant": "Dy", "codopant": "Po", "share": 50}, "added_cations_1e14_per_cm2": {"Dy": 3.63, "Po": 3.63}, "method": "Learned potentials made this structure. NEP89 quenched the two films, and PET-MAD relaxed them, and then, with every mass set to 25 u, melted the middle of the stack at 5000 K, held it at 3200 K for 4.5 ps, cooled it to 1400 K in 9 ps and then to 100 K, and relaxed it. r²SCAN in our DFT code at 500 eV (PAW, Γ point, dipole correction) then relaxed it for up to 12 steps, towards 0.12 eV/Å. Atoms tagged 0 stayed where the potentials put them, and those tagged 2 moved as one body. The undoped stacks' and crystalline oxides' values were calculated beforehand in our DFT code, with the same PAW files. A threshold shift is the vacuum step of a blank, which is the same stack with a layer of HfO₂, less this stack's. The learned potential is poor for open 4f shells, so it melted Y in place of Dy, and only the DFT relaxation tells the two apart. There Dy is trivalent, with its 4f electrons held in the core, so their levels are left out of the gap.", "check_against_measurements": {"summary": "This method missed its check against measured shifts twice. At first, against the stack with no layer, only three of La, Al, Y, Mg and Sc had the right sign, where four were asked. The blank was brought in after that, and Ti, Ta, Sr and three lanthanides were tried, the last with Y standing in for them in the melt. Differences between layers were then 0.32 V off (root mean square), where 0.25 was allowed and predicting no change gives 0.44. Against the blank, ten of the 11 shifts were too negative, and two of the three measured as positive weren't reproduced. The most negative shift was about twice the largest reported for it, and for the four new elements with negative measured shifts, differences were no better than predicting none. So the check supports a large change's direction, and not its size. Most measured doses are unknown, and two values are inferred from abstracts. The other elements, and the gap, thickness and energy, are unchecked.", "properties": {"threshold shift": {"bar": "missed, with differences between layers 0.32 V off, where 0.25 was allowed and predicting no change gives 0.44, and two of three measured positive shifts not reproduced", "least_change_taken_as_resolved": "0.75 V"}}}, "limits": "There is no silicon channel, gate metal or fixed charge, and the layer was put at the interface by hand. The potentials have no explicit long-range electrostatics. PET-MAD's energies favour large dipoles more than r²SCAN's do, so it probably exaggerates differences between layers. The slab's free faces can set its gap. The melt's height is fixed by an assumed volume for each oxide, which the added thickness mostly repeats.", "caution": "Some of these results are doubtful; see the notes after them.", "zero_of_the_shifts": "The blank only adds HfO₂ to HfO₂, which should shift nothing, yet its vacuum step lies 0.26 ± 0.05 V from that of the stack with no layer, for an unknown cause. So the zero of these shifts is unsure by about that much, and those from the blank were mostly more negative than the measured ones.", "cells": 126, "threshold_shift_V": {"mean": -0.681, "standard_error": 0.073}, "added_thickness_angstrom": {"mean": 2.816, "standard_error": 0.022}, "slab_gap_r2SCAN_plus_HSE06_opening_eV": {"mean": 3.846, "standard_error": 0.062}, "energy_per_cation_from_crystalline_oxide_eV": {"mean": -0.104, "standard_error": 0.031}, "single_cells_shifts_V": [-0.75, -0.57, -2.94, -0.87, -1.4, -2.14, -1.8, -0.21, -0.29, -0.53, 0.36, -0.26, -1.4, -0.59, -0.23, -1.12, -1.2, -1.18, 0.82, -1.36, -0.73, 0.34, -0.52, -1.38, 0.08, 0.16, -1.41, -1.26, 0.36, -1.66, -1.19, -0.93, 0.69, 0.01, -1.65, -0.87, 0.33, -0.17, -0.48, -0.94, -0.45, -1.13, -0.4, -1.25, -0.04, -0.48, -0.6, 0.64, -0.38, 0.01, -0.07, -0.68, -0.46, 0.75, -1.03, -1.47, -1.55, -0.87, 0.85, -0.45, -1.64, -0.34, -1.55, -0.08, -1.0, -0.97, -0.51, -1.05, -1.03, -0.2, -0.27, -0.48, -1.03, -0.21, -2.1, -1.02, -0.32, -0.07, -1.94, 1.29, -0.52, -0.96, -0.75, -1.67, -1.07, -0.38, -2.02, -1.21, -0.42, -0.93, -0.2, -0.09, 0.24, 0.48, -0.19, -2.69, -0.7, -1.47, -3.26, -1.34, 0.58, -0.11, -0.24, -0.86, -0.57, -0.22, 1.23, -2.08, -0.14, -1.45, -1.0, 0.43, -0.31, 0.37, -0.34, -0.59, 0.9, -1.49, -0.9, -0.91, 0.48, -1.33, -1.23, -2.0, -1.7, -0.78], "report": "Means over 126 cells, each ± its standard error. Learned potentials melted, quenched and relaxed them, and r²SCAN relaxed their middles further.\nLeft out: 2 because the gap was under 0.2 eV.\nThreshold shift from the blank: −0.68 ± 0.07 V. Single cells scatter by 0.82 V, with quartiles of −1.21, −0.60 and −0.20 V.\nThat is a dipole of −0.25 ± 0.03 D for each added cation, counted positive where the hafnia's side is positive.\nFrom the stack with no layer, the shift would be −0.40 ± 0.08 V. The check against measurements didn't settle which zero is better.\nFormal ionic charges on the same atoms, with no electronic screening, would give −5.61 ± 0.46 V from the blank.\nIn 4 of the cells, HSE06 at fixed atoms moves the shift by −0.05 ± 0.03 V. That isn't included.\nMeasured with Dy alone, in other stacks: about −0.25 V from a 1 nm cap, of which an unknown share reached the interface (Van Elshocht et al., Journal of Vacuum Science and Technology B 27, 209, 2009).\nNo measured shift was compared for Po.\nDy: effective coordination number 5.4, with Dy–O bonds of 2.27 Å. Of its oxygens, 38% also bind Si and 59% Hf. Its depths have a standard deviation of 2.1 Å.\nPo: effective coordination number 3.7, with Po–O bonds of 2.09 Å. Of its oxygens, 37% also bind Si and 48% Hf. Its depths have a standard deviation of 2.2 Å.\nAgainst the stack with no layer, Si–O–Si bridges change by −2.7 ± 0.2 a cell, and oxygens on just one Si by +5.6 ± 0.4. Against the blank, whose HfO₂ itself opens about two bridges, they change by −0.6 ± 0.2 and +1.5 ± 0.4.\nThickness added to the stack with no layer: +2.82 ± 0.02 Å. The melt was held 2.89 Å taller, by an assumed 39.8 Å³ for each added cation with its oxygen, so this thickness mostly repeats an input.\nGap of the whole slab: 3.85 ± 0.06 eV, against 5.10 in the blank. It is r²SCAN's mean of 2.93 eV, plus the 0.92 eV that HSE06 adds in 4 of the cells.\nIn r²SCAN the highest filled state lies 94% on O, with 39% in the two unmelted outer layers. In r²SCAN the lowest empty state lies 47% on O, 46% on Po, with 2% in the two unmelted outer layers. A state's shares are as our DFT code divides it among the atoms, and another division would give other shares.\nEnergy to take in a cation from Dy₂O₃ (space group 206, relaxed in r²SCAN in VASP) and PoO₂ (space group 225, relaxed in r²SCAN in VASP): −0.10 ± 0.03 eV. It includes what the fast quench leaves in the glass.\nThe learned potential is poor for open 4f shells, so it melted Y in place of Dy, and only the DFT relaxation tells the two apart. There Dy is trivalent, with its 4f electrons held in the core, so their levels are left out of the gap.\nr²SCAN's root mean square force on the melted atoms was 0.37 eV/Å before it relaxed them. The largest force left in a cell has a median of 0.12 eV/Å, and is at most 1.88.", "notes_on_the_results": {"known_limit": "Where our DFT code holds a lanthanide's 4f shell in the core, it uses pslibrary's PAW files with an added f projector. That projector was set by agreement with VASP, so a repeat in VASP isn't wholly independent. "}, "run_times": ["melt and quench of 2 cells with the learned potential PET-MAD, 64 runs (166 atoms): 2,064 to 7,037 s each on 4 vCPUs (AMD EPYC, Intel Xeon).", "r²SCAN relaxation in our DFT code, 128 runs (166 atoms): 518 to 2,985 s each on 16 vCPUs (AMD EPYC, Intel Xeon).", "HSE06 single point in our DFT code, 4 runs (166 atoms): 875 to 1,582 s each on 16 vCPUs (AMD EPYC, Intel Xeon)."]}